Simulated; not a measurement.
{"formula": "MgSiO3", "space_group": "Pbca", "property": "point defect", "of": {"defect": "O vacancy", "site": ["O", "8c", 0.1674, 0.1969, 0.7213]}, "method": {"name": "r²SCAN supercell at one k-point, searched from several starting structures in PBEsol, corrected for its size, and set against HSE06's band edges", "program": "VASP 6.6.1, with our DFT code for the band edges and the permittivity, and pydefect 0.10.1 for the correction", "known_error": "Seven anion vacancies' levels were 0.6 eV from measured ones on average; formation energies were 0.5 eV off for Schottky and Frenkel pairs, nearly all in halides, and a like calculation of neutral oxygen vacancies was 0.8 eV off."}, "notes": ["Charges from +2 to 0 were calculated, in a supercell of 160 atoms whose images lie 10.2 Å apart. There, at one mean-value k-point, away from Γ, VASP relaxed ten defect structures with PBEsol, and then, with r²SCAN, the best at each charge that the defect held. A relaxation stops, often at its first step in the second functional, once it is predicted to gain under 4 meV more in the first or 8 meV in the second, and that gain is counted. One that runs out of steps may have up to 50 meV left. The size correction (after Kumagai and Oba) uses a static permittivity of 6.5 to 7.3 by axis. Of three sites it is on the one that is lowest at a charge of +2, by 0.61 and 0.98 eV in PBEsol. Its other charges were started only there, and on another site its levels may differ. Of the six sites that O has, only three were calculated.", "The remaining notes are on the crystal's structure and ground state.", "The gap in r²SCAN is typically 20 to 30% too narrow, by our tests."], "caution": "Some of these results are doubtful; see the notes after them.", "values": {"host_band_gap_eV": 6.76, "stable_charges": [2, 0], "further_charges_may_be_stable": true, "transition_levels": [{"charges": "+2/0", "above_valence_band_eV": 3.3, "below_conduction_band_eV": 3.46}], "formation_energy_with_fermi_level_at_valence_band_top_eV": {"+2": -5.19, "0": 1.42}, "formation_energy_with_fermi_level_in_mid_gap_eV": 1.42, "growth_for_these_energies": {"favours_the_defect": "most", "chemical_potentials_from_elements_at_0_K_eV": {"O": -4.56}, "in_equilibrium_with": ["elemental Si", "solid Mg₂SiO₄ from the Materials Project"]}, "opposite_growth": {"chemical_potentials_from_elements_at_0_K_eV": {"O": -1.1}, "in_equilibrium_with": ["O₂ gas at 1000 K and 1 bar"], "adds_to_formation_energy_eV": 3.46}}, "structure": {"cell": {"a": 5.174, "b": 18.238, "c": 8.811}, "sites": [["Mg", "8c", 0.1359, 0.1241, 0.1543], ["Mg", "8c", 0.143, 0.1232, 0.5128], ["Si", "8c", 0.0497, 0.7284, 0.6582], ["Si", "8c", 0.2004, 0.0265, 0.8373], ["O", "8c", 0.0327, 0.6833, 0.1596], ["O", "8c", 0.0412, 0.6889, 0.4973], ["O", "8c", 0.1062, 0.5525, 0.6939], ["O", "8c", 0.1674, 0.1969, 0.7213], ["O", "8c", 0.1882, 0.5674, 0.9827], ["O", "8c", 0.1987, 0.5623, 0.3402]], "relaxed_in": "r²SCAN", "starting_structure": "a measured one from the Crystallography Open Database"}, "ground_state": {"method": "r²SCAN", "program": "our DFT code", "energy_above_hull_meV_per_atom": 0, "magnetic_order": "none"}, "notes_on_the_results": {"notes": ["Aligned by the mean electrostatic potential, HSE06's valence-band top lies 0.87 eV below r²SCAN's, and its conduction-band bottom 0.22 eV above r²SCAN's, whose gap is 5.67 eV with the supercell's settings. Unless it is said below, a deep level stays put while those edges move, so its depth changes by that edge's shift.", "The level (+2/0) takes more than one electron at once (negative U), and there the charge +1 lies 1.38 eV higher.", "At a charge of +2, one Si atom nearby moves 1.0 Å away from the site, and then has 4 O at 1.59 to 1.79 Å, while one other Si atom moves 1.0 Å away from the site. At a charge of 0, its 2 nearest Si (at first 1.66 Å away) move about 0.2 Å inwards.", "No run was made at a negative charge, since the search stops where PBEsol shows no level of the defect's own for more electrons, so such a state isn't ruled out.", "With the Fermi level at the valence-band top, the formation energy is −0.50 eV at a charge of +1. By these runs that charge is never stable.", "O₂ is taken as no richer than at 1000 K and 1 bar, and all else is at 0 K. With the Fermi level less than 2.59 eV above the valence-band top its energy is below zero, so it would form until it had pushed the Fermi level back.", "Only the nearest neighbours are listed, so longer bonds may be left out. HSE06 often makes so wide a gap too narrow, by a few tenths of an eV or, in the widest, by over 2 eV, so levels may lie further from one edge or both than is given, and one just inside the true gap may be missed. The edges' error also passes into the formation energies of charged states, and of those with a shallow or localised carrier.", "Another form of this crystal is 1 meV per atom lower, so this one may be unstable to a distortion that this supercell can't hold."]}, "run_times": {"this_property": ["Our DFT code, r²SCAN single point (80 atoms, 12 k-points): 13 s on 16 vCPUs (AMD EPYC).", "Our DFT code, HSE06 single point (80 atoms, 8 k-points): 2.8 min on 32 vCPUs (AMD EPYC).", "Our DFT code, r²SCAN single point with band energies (80 atoms, 24 k-points, bands at 4 k-points): 19 s on 16 vCPUs (AMD EPYC).", "Our DFT code, r²SCAN DFPT Γ-point phonons, permittivity and Born charges with their ground state (80 atoms, 12 k-points, further k-points of its own for the field's response): 6.1 min on 16 vCPUs (AMD EPYC).", "pydefect, finite-size charge corrections, 8 runs: 2 to 4 s each on 4 vCPUs, summing to 24 s.", "Its runs, timed or not, include those on the perfect crystal, and any on an element, but not those behind its hull of competing phases."]}}